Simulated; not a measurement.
{"formula": "GaMoO4", "space_group": "I4_1md", "property": "dielectric response", "method": {"name": "r²SCAN+U (U = 2.7 eV on Mo) finite displacements for the vibrations and the Born charges, by forces and Berry phases, and HSE06 perturbation theory for the electronic permittivity, at 0 K, in its magnetic order", "program": "dft", "known_error": "In our tests of this method on magnetic insulators in which HSE06 gave a value, most of them with a U, the electronic permittivity was typically 5% from the measured one (12 crystals, whose mean errors reached 10%), and the static one typically 7% (15, many measured at room temperature, whose mean errors reached 21%), but no tested crystal had a moment on a 4d or 5d metal."}, "notes": ["The indices and the reflectance, at normal incidence, hold well below the gap and above the vibrations, and the polarisability is by Clausius and Mossotti's relation. A single permittivity is a mean over directions, and the single index and the reflectance follow from the mean electronic permittivity. The principal indices are listed lowest first, and the birefringence is their spread.", "Tensors have x along a and y in the plane of a and b, and a Born tensor is that of the atom at its site's listed position, with a row for each direction of the field. An element's sites are numbered in the structure's order.", "The listed frequencies are harmonic, at Γ and transverse, with each degenerate set given once. Stability away from Γ wasn't calculated.", "The static permittivity is for a cell that keeps its shape, so it leaves out any part from a piezoelectric strain.", "The remaining notes are on the crystal's structure and ground state.", "The gap in r²SCAN+U may be too narrow, but a U on Mo or W can also open a gap in a crystal that is really a metal.", "r²SCAN+U can choose the wrong magnetic order, or give one to a crystal that really has none.", "A U can give moments to a compound with one d electron that really has none, as it does the metal SrVO₃, and VO₂, whose ions really pair."], "caution": "Some of these results are doubtful; see the notes after them.", "structure": {"cell": {"a": 6.411, "c": 6.196}, "sites": [["Ga", "4a", 0, 0, 0], ["Mo", "4a", 0, 0, 0.4819], ["O", "8b", 0, 0.1938, 0.2479], ["O", "8b", 0, 0.206, 0.7631]], "relaxed_in": "r²SCAN+U (U = 2.7 eV on Mo)", "starting_structure": "a calculated one from the Alexandria database"}, "values": {"static_permittivity": 27.0, "electronic_permittivity": 5.3, "ionic_permittivity": 21.7, "refractive_index": 2.3, "principal_refractive_indices": [2.255, 2.327, 2.327], "birefringence": 0.071, "reflectance_below_the_gap": 0.156, "electronic_polarisability_Å3_per_formula_unit": 8.96, "static_permittivity_tensor": [[31.2, 0, 0], [0, 31.2, 0], [0, 0, 18.5]], "electronic_permittivity_tensor": [[5.41, 0, 0], [0, 5.41, 0], [0, 0, 5.09]], "born_charges_e": [{"site": "Ga", "mean": 3.94, "tensor": [[4.25, 0, 0], [0, 3.25, 0], [0, 0, 4.31]]}, {"site": "Mo", "mean": 6.13, "tensor": [[7.84, 0, 0], [0, 5.38, 0], [0, 0, 5.17]]}, {"site": "O1", "mean": -2.13, "tensor": [[-1.34, 0, 0], [0, -2.68, 1.0], [0, 0.65, -2.37]]}, {"site": "O2", "mean": -2.9, "tensor": [[-1.32, 0, 0], [0, -5.02, -0.19], [0, 0.05, -2.37]]}], "infrared_active_frequencies_cm-1": [143, 198, 254, 259, 261, 322, 323, 435, 480, 501, 566, 635, 655, 796], "permittivity_that_each_adds": [0.71, 8.35, 1.52, 2.74, 2.72, 0.99, 1.3, 0.2, 0.65, 0.43, 1.52, 0.28, 0.25, 0.02], "other_optical_frequencies_cm-1": [158, 168, 295, 304, 328, 431, 476, 558, 678, 842], "highest_polar_longitudinal_frequency_cm-1": 811}, "ground_state": {"method": "r²SCAN+U", "program": "dft", "energy_above_hull_meV_per_atom": 20, "magnetic_order": "antiferromagnetic"}, "notes_on_the_results": {"notes": ["Perturbation theory here doesn't take r²SCAN with spin, so the electronic permittivity is HSE06's, on the same structure. The field's k-mesh was a little too coarse. So HSE06's response is corrected by half of the change that PBEsol+U shows from that mesh to a converged one, since HSE06's electronic permittivity changed by about that share in our tests. Uncorrected, the mean electronic permittivity is 5.23.", "Of the 21.7 that the ions add to the mean permittivity, 8.35 comes from the vibration at 198 cm⁻¹ (kinetic energy 42% Ga, 42% O and 16% Mo), 2.74 from that at 259 cm⁻¹ (79% O and 21% Mo) and 2.72 from that at 261 cm⁻¹ (39% Mo, 38% O and 24% Ga). The lowest vibration that adds 0.1 or more is at 143 cm⁻¹ (43% Ga, 33% Mo and 24% O), and adds 0.71. The polar vibrations' mean frequency, weighted by what each adds and taken over inverse squares, is 237 cm⁻¹.", "The lowest optical vibration's kinetic energy is 43% Ga, 33% Mo and 24% O, and the highest one's 100% O.", "For comparison, the crystal was relaxed again and calculated wholly in PBEsol, with a U of 4.38 eV on Mo. Its volume there is 0.2% smaller. That gives a mean electronic permittivity of 6.16 and a static one of 31.4, with the lowest vibration at 139 cm⁻¹. That relaxation, and any run in PBEsol with phonons or Berry phases, count in this record's times, but not in its values."]}, "run_times": {"this_property": ["r²SCAN+U finite-difference Γ-point phonons with their ground state (12 atoms, 5×5×5 k-mesh, spin-polarised): 5.3 min on 16 vCPUs (AMD EPYC).", "r²SCAN+U single point with Berry-phase polarisation, 5 runs (12 atoms, 6×6×6 k-mesh, spin-polarised): 88 to 90 s each on 4 vCPUs (AMD EPYC), summing to 7.5 min.", "r²SCAN+U single point with Berry-phase polarisation, 10 runs (12 atoms, 6×6×6 k-mesh, spin-polarised): 35 to 63 s each on 16 vCPUs (AMD EPYC), summing to 7.9 min.", "HSE06 single point (12 atoms, 32 k-points, spin-polarised): 49 s on 16 vCPUs (AMD EPYC).", "HSE06 DFPT permittivity and Born charges with their ground state (12 atoms, 32 k-points, spin-polarised): 10 min on 16 vCPUs (AMD EPYC).", "PBEsol+U single point, 8 runs (12 atoms, spin-polarised): from 7 s (45 k-points, light settings) to 27 s (7×7×7 k-mesh) on 4 vCPUs (AMD EPYC), summing to 1.7 min.", "PBEsol+U search for the lowest filling of the orbitals, 3 runs (12 atoms, 3×3×3 k-mesh, spin-polarised, light settings): 5 to 20 s each on 4 vCPUs (AMD EPYC), summing to 31 s.", "PBEsol+U single point with band energies, 2 runs (12 atoms, 7×7×7 k-mesh, bands at 98 k-points, spin-polarised): 15 to 16 s each on 16 vCPUs (AMD EPYC).", "PBEsol+U single point with band energies, 2 runs (12 atoms, 7×7×7 k-mesh, bands at 19 k-points, spin-polarised): 25 to 29 s each on 4 vCPUs (AMD EPYC).", "PBEsol+U DFPT permittivity and Born charges with their ground state (12 atoms, 32 k-points, spin-polarised): 2.1 min on 4 vCPUs (AMD EPYC).", "PBEsol+U DFPT permittivity and Born charges with their ground state (12 atoms, 5×5×5 k-mesh, 6×6×6 k-mesh for the field's response in a reduced basis, 8×8×8 k-mesh for the sum of the electric susceptibility, spin-polarised): 2.2 min on 16 vCPUs (AMD EPYC).", "PBEsol+U relaxation (12 atoms, 72 k-points, spin-polarised, 7 steps): 23 s on 4 vCPUs (AMD EPYC).", "PBEsol+U DFPT Γ-point phonons, permittivity and Born charges with their ground state (12 atoms, 5×5×5 k-mesh, 6×6×6 k-mesh for the field's response in a reduced basis, 8×8×8 k-mesh for the sum of the electric susceptibility, spin-polarised): 7.3 min on 16 vCPUs (AMD EPYC).", "Together these used 10 vCPU-hours."]}}